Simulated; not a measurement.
{"formula": "Zr8Co2IrCu", "space_group": "C222", "property": "surface energy and work function", "of": {"face": "(0 1 0)", "terminations": ["4 Zr, with 2 Zr at 1.53 Å beneath it as cut", "2 Zr, with Co2IrCu at 0.77 Å beneath it as cut"]}, "method": {"name": "r²SCAN on a slab", "program": "dft", "known_error": "In our r²SCAN tests on four faces of Fe and Ni, work functions were 0.25 to 1.0 eV too low, and Fe's mean surface energy matched measurement; other magnets' are untested."}, "notes": ["The slab was started in the crystal's magnetic order, and no other was tried at the face.", "The surface stress is rough: in our test on one face of a metal, it went from 0.8 to 1.9 N/m with the mesh and the thickness.", "The moments are sizes, for each element's outermost atoms, however deep those lie. Each is within a sphere whose radius is about 0.4 of its atom's shortest bond, so a change in that bond at the face changes the value by that alone.", "The cut breaks 36.2 Zr–Zr (3.07 to 3.54 Å), 8.0 Zr–Co (2.78 to 2.79 Å), 4.0 Zr–Cu (2.78 Å) and 4.0 Zr–Ir (2.79 Å) bonds per nm², for the two new faces together.", "The slab's two sides differ, so its energy and stress are their means, and any pair of numbers is in the order of the terminations.", "The slab is bare and stoichiometric. A learned potential (PET-OMat) chose its cut and starting positions, from which r²SCAN relaxed it, with its middle held. A reconstruction may have been missed, and no other thickness was tried.", "The values leave out spin–orbit coupling.", "The remaining notes are on the crystal's structure and ground state.", "r²SCAN puts the magnetic metals Cr, Fe and Co too low in energy beside many of their compounds, so one that has been made can seem unstable, most of all where that element is among its competing phases.", "r²SCAN can give a metal moments that are too large, or that the real one lacks, and can choose the wrong order."], "values": {"mean_surface_energy_J_per_m2": 1.87, "work_function_eV": [3.46, 3.37], "mean_tensile_surface_stress_averaged_over_directions_N_per_m": 0.8, "outer_atoms_move_out_from_slab_middle_A": [{"Zr": -0.24}, {"Zr": -0.13}], "moment_within_spheres_of_topmost_atoms_μB": [{"Co": {"least": 0.18, "greatest": 1.13}}, {"Co": 1.25}], "their_moment_within_spheres_in_the_crystal_μB": [{"Co": {"least": 0.74, "greatest": 1.19}}, {"Co": {"least": 0.74, "greatest": 1.19}}]}, "structure": {"cell": {"a": 5.512, "b": 9.23, "c": 9.031}, "sites": [["Zr", "4k", 0.25, 0.25, 0.5778], ["Zr", "4k", 0.25, 0.25, 0.9181], ["Zr", "8l", 0.2471, 0.0839, 0.2477], ["Co", "2a", 0, 0, 0], ["Co", "2c", 0.5, 0, 0.5], ["Ir", "2b", 0, 0.5, 0], ["Cu", "2d", 0, 0, 0.5]], "relaxed_in": "r²SCAN", "starting_structure": "a calculated one, made by putting other elements into a structure from the Materials Project or the Crystallography Open Database and relaxing it with the learned potential PET-OMat", "slab": {"atoms": 36, "thickness_A": 13.8, "surface_cell": {"a": 5.51, "b": 9.03, "gamma": 90.0}}}, "ground_state": {"method": "r²SCAN", "program": "dft", "energy_above_hull_meV_per_atom": 48, "magnetic_order": "ferrimagnetic"}, "notes_on_the_results": {"notes": ["Another cut of this face gives 1.81 J/m²."]}, "run_times": {"this_property": ["The learned potential PET-OMat, first guess at the structure, which DFT may not use (12 atoms): 7 s on 4 vCPUs (AMD EPYC).", "The learned potential PET-OMat, screening and relaxations of candidate slabs, 4 runs (at most 96 atoms): from 38 s (1 face) to 3.4 min (12 faces) on 16 vCPUs, summing to 5.8 min.", "r²SCAN relaxation in a fixed cell, 6 runs (spin-polarised, cell with vacuum): from 5.3 min (24 atoms, 49 k-points, 6 steps) to 55 min (72 atoms, 16 k-points, 9 steps) on 16 vCPUs (Intel Xeon), summing to 99 min.", "r²SCAN single point, 11 runs (spin-polarised): from 1.7 min (12 atoms, 968 k-points) to 28 min (72 atoms, 36 k-points, cell with vacuum) on 16 vCPUs, summing to 1.7 h.", "Together these used 55 vCPU-hours.", "These runs were for 6 cuts of its faces together."]}}